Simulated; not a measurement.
{"formula": "ZnTa0.5Sb1.5O6", "space_group": "P4_2/mnm", "property": "random alloy", "of": {"alloy": "Zn(Ta1-xSbx)2O6", "x": 0.75}, "method": {"name": "r²SCAN on a special quasirandom cell of 126 atoms, at 0 K and without the entropy of mixing; the gap is HSE06's without spin–orbit coupling, self-consistent on one k-point, plus what a dense mesh adds in the end members, and with degenerate band edges averaged", "program": "The DFT code, and icet 4.0 for the arrangement", "known_error": "In our tests on 25 oxides of early transition metals to which it gave 2 to 4 eV, HSE06 missed the measured gap, mostly an edge of absorption, by 0.4 eV on average, and was usually too wide; in 15 alloys, mostly of tetrahedral semiconductors, its bowing was 0.2 eV off on average."}, "notes": ["In our tests two codes' mixing energies differed by up to 1.3 meV per atom, which here would be 0.03 eV in the interaction parameter.", "The distances are means over each shared site's 6 nearest atoms."], "caution": "Some of these results are doubtful; see the notes after them.", "structure": {"cell": {"a": 4.7, "c": 9.269}, "sites": [["Zn", "2a", 0, 0, 0], [{"Ta": 0.25, "Sb": 0.75}, "4e", 0, 0, 0.3316], ["O", "4f", 0.3116, 0.3116, 0], ["O", "8j", 0.2991, 0.2991, 0.3252]], "relaxed_in": "r²SCAN", "starting_structure": "one between the relaxed ZnTa2O6 and ZnSb2O6, both begun in the structure of ZnTa2O6, which is a calculated one from the Materials Cloud three-dimensional crystals database, as copied in the data set Massive Atomic Diversity"}, "values": {"band_gap_eV": 3.4, "band_gap_with_spin_orbit_eV": 3.4, "gap_type": "direct", "valence_top_at": "Γ", "conduction_bottom_at": "Γ", "bowing_at_this_x_eV": -1.06, "end_members_gaps_in_this_structure_eV": {"ZnTa2O6": 4.51, "ZnSb2O6": 2.77}, "mixing_energy_meV_per_atom": 2.7, "interaction_parameter_eV_per_shared_site": 0.064, "formation_energy_eV_per_atom": -1.897, "density_g_per_cm3": 7.05, "volume_Å3_per_atom": 11.38, "volume_above_vegards_law_percent": 0.2, "mean_nearest_neighbour_distances_Å": {"Ta–O": 1.99, "Sb–O": 1.99}}, "ground_state": {"method": "r²SCAN", "program": "dft", "energy_above_hull_meV_per_atom": 3}, "notes_on_the_results": {"notes": ["The gap lies 0.2 eV above the line between the end members', and may be too wide by about as much, since so small a cell lacks the larger clusters that would narrow it. The bowing is in the same doubt.", "The structure is the supercell's average, in ZnTa2O6's symmetry, and the atoms lie up to 0.08 Å from its sites. A learned potential took the relaxation's first steps, and DFT finished it.", "The formation energy is relative to hcp Zn, rhombohedral Sb, bcc Ta and O₂ molecules."]}, "run_times": {"this_property": ["r²SCAN single point, 3 runs (18 atoms): from 8 s (36 k-points) to 15 s (192 k-points) on 4 vCPUs (Intel Xeon), summing to 37 s.", "r²SCAN relaxation (18 atoms, 75 k-points, 5 steps): 15 s on 4 vCPUs (Intel Xeon).", "r²SCAN single point with band energies (18 atoms, 75 k-points, bands at 58 k-points): 10 s on 16 vCPUs (Intel Xeon).", "r²SCAN single point with band energies (18 atoms, 75 k-points, bands at 3 k-points): 8 s on 4 vCPUs (Intel Xeon).", "r²SCAN+SOC single point with band energies (18 atoms, 36 k-points, bands at 11 k-points): 6 s on 16 vCPUs (AMD EPYC).", "The learned potential PET-MAD, first guess at the structure, which DFT may not use (18 atoms): 12 s on 4 vCPUs (AMD EPYC).", "r²SCAN single point, 5 runs (18 atoms): from 12 s to 14 s (both of those: 56 k-points) on 4 vCPUs (AMD EPYC), summing to 66 s.", "r²SCAN relaxation, 3 runs (18 atoms): from 8 s (36 k-points, 2 steps) to 16 s (75 k-points, 7 steps) on 4 vCPUs (AMD EPYC), summing to 39 s.", "r²SCAN relaxation (126 atoms, 2×2×2 k-mesh, 6 steps): 86 s on 16 vCPUs (AMD EPYC).", "r²SCAN single point with band energies, 2 runs: 7 s (18 atoms, 75 k-points, bands at 58 k-points) and 38 s (126 atoms, 1 k-point, bands at 7 k-points) on 16 vCPUs (AMD EPYC).", "r²SCAN single point with band energies, 3 runs (18 atoms): from 7 s (7 k-points, bands at 4 k-points) to 9 s (75 k-points, bands at 15 k-points) on 4 vCPUs (AMD EPYC), summing to 23 s.", "The learned potential PET-MAD, relaxations of the shaken end members, with the choice of their supercell (126 atoms): 85 s on 4 vCPUs (AMD EPYC).", "HSE06 single point with band energies, 4 runs (18 atoms, bands at 4 k-points): from 10 s (32 k-points) to 28 s (7 k-points) on 16 vCPUs (AMD EPYC), summing to 77 s.", "icet and the learned potential PET-MAD, search for a special quasirandom structure, and its relaxation to start DFT from (126 atoms): 63 s on 4 vCPUs (AMD EPYC).", "r²SCAN+SOC single point with band energies, 2 runs (18 atoms, 7 k-points, bands at 4 k-points): 17 s each on 4 vCPUs (AMD EPYC).", "HSE06 single point with unfolded bands (126 atoms, 1 k-point, bands at 4 k-points): 50 min on 16 vCPUs (AMD EPYC).", "Together these used 15 vCPU-hours.", "Of these, the runs added for a random alloy's supercell (methods run: r²SCAN, a learned potential, HSE06, r²SCAN+SOC) used 15 vCPU-hours.", "A calculation may also rest on runs that weren't added for it.", "Its runs, timed or not, include those on its pure end members."]}}